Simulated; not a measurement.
{"formula": "Rb3Sb", "space_group": "P6_3/mmc", "property": "point defect", "of": {"defect": "Te on Sb's site"}, "method": {"name": "DD-RSH-CAM supercell at one k-point, with the atoms held where r²SCAN+rVV10 left them after a search in PBEsol, and corrected for its size", "program": "VASP 6.6.1, with our DFT code for the band gap and the permittivities, and pydefect 0.10.1 for the correction", "known_error": "Seventeen donors' levels were 0.19 eV from measured ones on average, but the six deeper than 0.1 eV were 0.4 off and the worst 1.7."}, "notes": ["Charges from +1 to −1 were calculated, in a supercell of 48 atoms whose images lie 10.9 Å apart. There, at one mean-value k-point, away from Γ, VASP relaxed ten defect structures with PBEsol, and then, with r²SCAN+rVV10, the best at each charge that the defect held. A relaxation stops, often at its first step in the second functional, once it is predicted to gain under 4 meV more in the first or 8 meV in the second, and that gain is counted. One that runs out of steps may have up to 50 meV left. The size correction (after Kumagai and Oba) uses a static permittivity of 9.8 to 15.9 by axis.", "Only the nearest neighbours are listed, so longer bonds may be left out.", "A shallow level's depth isn't the hybrid's own, since the model takes its mass and permittivity from the study in r²SCAN."], "caution": "Some of these results are doubtful; see the notes after them.", "values": {"host_band_gap_eV": 1.01, "stable_charges": [1, 0], "transition_levels": [{"charges": "+1/0", "above_valence_band_eV": 0.99, "below_conduction_band_eV": 0.02, "kind": "shallow donor"}]}, "structure": {"cell": {"a": 6.306, "c": 11.124}, "sites": [["Rb", "2b", 0, 0, 0.25], ["Rb", "4f", "1/3", "2/3", 0.5837], ["Sb", "2c", "1/3", "2/3", 0.25]], "relaxed_in": "r²SCAN+rVV10", "starting_structure": "a calculated one from the Materials Project"}, "ground_state": {"method": "r²SCAN+rVV10", "program": "our DFT code", "energy_above_hull_meV_per_atom": 0, "magnetic_order": "none"}, "notes_on_the_results": {"notes": ["VASP then ran DD-RSH-CAM on two of the defect's structures and on the perfect cell, with the atoms held. Those are the states that were stable in r²SCAN or might become so, and the hybrid hasn't tested any other charge. The valence-band top is the perfect cell's highest level, moved by r²SCAN's step from its k-point to the true top, and the gap of 1.0 eV is DD-RSH-CAM's by our DFT code. These values leave out spin–orbit coupling, which narrows the ground state's gap by 0.03 eV. DD-RSH-CAM's share of exact exchange falls from 100% at short range to 16% at long range, which is the inverse of the crystal's electronic permittivity, and is half way between at 0.5 Å.", "As the Fermi level rises through the gap, the defect's charge goes from +1 to 0. (+1/0) is shallow: no deeper state of its electron was found, and a hydrogen-like model with a calculated band mass of 0.17 free-electron masses binds it by roughly 0.017 eV. No negative state was found to be stable in the gap.", "Counting from the valence-band top, the study from r²SCAN+rVV10's energies, in HSE06's gap of 0.6 eV, has (+1/0) shallow, about 0.017 eV from the conduction-band bottom by a hydrogen-like model.", "At a charge of +1, it has 11 Rb at 3.63 to 4.19 Å, where Sb had 11 Rb at 3.64 to 4.08 Å.", "At a charge of −1 the extra electrons spread widely from each of the search's usual starting structures that settled in PBEsol, whose conduction band lies too low. So four distorted starting structures were relaxed again at a k-point where that band lies 0.48 eV higher. None gave a settled structure with those electrons localised in the gap. A DX centre isn't ruled out.", "Another form of this crystal is 3 meV per atom lower, so this one may be unstable to a distortion that this supercell can't hold.", "The remaining notes are on the crystal's structure and ground state.", "In r²SCAN+rVV10, a gap as narrow as this crystal's is often half the real one, or less."]}, "run_times": {"this_property": ["Our DFT code, r²SCAN DFPT permittivity and Born charges with their ground state (8 atoms, 144 k-points, further k-points of its own for the field's response): 53 s on 16 vCPUs (AMD EPYC).", "Our DFT code, RPA@r²SCAN dielectric matrix at one q-point with its ground state (8 atoms, 4 k-points, 1,598 empty bands, 150 eV screening cutoff): 35 s on 16 vCPUs (AMD EPYC).", "Our DFT code, DD-RSH-CAM single point (8 atoms, 75 k-points): 51 s on 16 vCPUs (AMD EPYC).", "Our DFT code, DD-RSH-CAM's screened stand-in single point with band energies (8 atoms, 75 k-points, bands at 3 k-points): 86 s on 16 vCPUs (AMD EPYC).", "Our DFT code, r²SCAN single point, 2 runs (8 atoms): 7 s (32 k-points) and 16 s (144 k-points) on 4 vCPUs (AMD EPYC).", "Our DFT code, r²SCAN single point with band energies, 2 runs (8 atoms, 75 k-points): 15 s (bands at 39 k-points) and 23 s (bands at 56 k-points) on 4 vCPUs (AMD EPYC).", "Our DFT code, HSE06 single point with band energies (8 atoms, 75 k-points, bands at 3 k-points): 1.8 min on 16 vCPUs (AMD EPYC).", "Our DFT code, r²SCAN single point with band energies (8 atoms, 75 k-points, bands at 4 k-points): 8 s on 4 vCPUs (AMD EPYC).", "Our DFT code, r²SCAN DFPT Γ-point phonons, permittivity and Born charges with their ground state (8 atoms, 144 k-points, further k-points of its own for the field's response): 70 s on 16 vCPUs (AMD EPYC).", "Our DFT code, r²SCAN DFPT Γ-point phonons with their ground state (8 atoms, 600 k-points): 84 s on 16 vCPUs (AMD EPYC).", "pydefect, finite-size charge corrections, 11 runs: 2 to 4 s each on 4 vCPUs, summing to 25 s.", "Its runs, timed or not, include those on the perfect crystal, and the semilocal search for the defect's structures."]}}